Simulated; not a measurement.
{"formula": "Hg2SnBr8", "space_group": "C2/m", "property": "Bader charges", "method": {"name": "r²SCAN+rVV10, with Bader's analysis of the density", "program": "our DFT code", "known_error": "In our tests on over 100 crystals, our DFT code's and VASP's mean charges of an element differed by 0.01 e in the median, and by about 0.3 e at most, in perchlorates, where our DFT code's match a calculation with all the electrons."}, "notes": ["Sites are numbered by element in the order of the structure's list, and are given only where an element's atoms differ by 0.05 e or more.", "A Bader charge is not an oxidation state: in a salt it's usually smaller, and in an alloy it also counts how the atoms share the space.", "Our own script averages the atoms' charges, and gives any maximum of the density on a bond between two like atoms of a non-metal or metalloid to those atoms.", "The values leave out spin–orbit coupling.", "The remaining notes are on the crystal's structure and ground state.", "The gap of a halide in r²SCAN+rVV10 is typically 25 to 35% too narrow, by our tests."], "values": {"mean_charges_e": {"Hg": 0.71, "Sn": 1.76, "Br": -0.4}, "charges_of_unlike_sites_e": {"Br1": -0.47, "Br2": -0.34, "Br3": -0.39}, "mean_basin_volumes_Å3": {"Hg": 26.4, "Sn": 14.9, "Br": 36.3}}, "structure": {"cell": {"a": 14.448, "b": 7.634, "c": 6.597, "beta": 96.76}, "sites": [["Hg", "4i", 0.1919, 0, 0.675], ["Sn", "2a", 0, 0, 0], ["Br", "4i", 0.1612, 0, 0.2242], ["Br", "4i", 0.3606, 0, 0.6588], ["Br", "8j", 0.0689, 0.2419, 0.7707]], "relaxed_in": "r²SCAN+rVV10", "starting_structure": "a calculated one from the Alexandria database"}, "ground_state": {"method": "r²SCAN+rVV10", "program": "our DFT code", "energy_above_hull_meV_per_atom": 74, "magnetic_order": "none"}, "run_times": {"this_property": ["Our DFT code, r²SCAN+rVV10 single point with Bader charges (11 atoms, 120 k-points): 16 s on 16 vCPUs (Intel Xeon)."]}}